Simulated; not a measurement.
{"formula": "Li2TeS3", "space_group": "P2_1/c", "property": "relaxed structure and formation energy", "method": {"name": "r²SCAN", "program": "dft", "known_error": "On compounds other than oxides and halides in our tests, it missed measured formation enthalpies by 0.06 eV per atom and volumes by 1.6% on average. Its competing phases and elements may have used any of our builds. Put on one zero, their energies agreed within 0.13 meV per atom in nine of ten, but about one magnetic run in fifty ended in another state."}, "notes": ["A learned potential took the relaxation's first steps, and DFT finished it. No distortion of lower symmetry was looked for, except any that an order of spins or orbitals brings, so the crystal may be unstable against one.", "The values with spin–orbit coupling rest on a further run, with no atom moved. All the others leave it out.", "The hull is built from a list of measured and predicted phases of these elements, in the same method. Most of those were relaxed by a learned potential and then loosely by DFT, which in a few left the potential's cell as it was.", "A label such as Li1 counts that element's sites, in the structure's order.", "The formation energy is relative to bcc Li, trigonal Te and orthorhombic S₈.", "Our list of phases has no other structure of this formula, so none was compared.", "The gap in r²SCAN is typically 20 to 30% too narrow, by our tests."], "structure": {"cell": {"a": 5.434, "b": 11.554, "c": 7.893, "beta": 91.65}, "sites": [["Li", "4e", 0.2357, 0.0862, 0.37], ["Li", "4e", 0.258, 0.7273, 0.3548], ["Te", "4e", 0.2837, 0.0874, 0.8172], ["S", "4e", 0.2294, 0.2445, 0.6238], ["S", "4e", 0.2561, 0.5718, 0.1303], ["S", "4e", 0.2826, 0.599, 0.6368]], "relaxed_in": "r²SCAN", "before_relaxation": {"source": "a calculated one from the Materials Project", "space_group": "P2_1/c", "cell": {"a": 5.39, "b": 11.515, "c": 7.87, "beta": 91.49}, "sites": [["Li", "4e", 0.2396, 0.0868, 0.3696], ["Li", "4e", 0.2591, 0.7286, 0.3544], ["Te", "4e", 0.2809, 0.0868, 0.8167], ["S", "4e", 0.2318, 0.2444, 0.6223], ["S", "4e", 0.2549, 0.5729, 0.13], ["S", "4e", 0.281, 0.5977, 0.6366]]}}, "values": {"formation_energy_eV_per_atom": -0.797, "energy_above_hull_meV_per_atom": 0, "cohesive_energy_eV_per_atom": 3.18, "band_gap_eV": 1.37, "gap_is_direct": false, "least_direct_gap_eV": 1.4, "density_g_per_cm3": 3.19, "volume_Å3_per_atom": 20.64, "magnetic_order": "none", "formation_energy_with_spin_orbit_eV_per_atom": -0.792, "band_gap_with_spin_orbit_eV": 1.34, "least_direct_gap_with_spin_orbit_eV": 1.38, "dimensions_of_bonding": 3, "is_polar": false, "nearest_neighbours_Å": {"Te–S": 2.36, "Li–S": 2.52}, "neighbours": {"Li1": "6 S at 2.68 to 2.84 Å [LiS₆ octahedron, angles 81 to 94°]", "Li2": "6 S (5 at 2.52 to 2.80 and 1 at 3.18 Å) [LiS₆ octahedron, uneven bonds, angles 81 to 101°]", "Te": "3 S (1 at 2.36 and 2 at 2.38 Å) [TeS₃ trigonal pyramid]", "S1": "1 Te at 2.38 Å and 4 Li at 2.68 to 2.80 Å", "S2": "1 Te at 2.36 Å and 5 Li (4 at 2.52 to 2.77 and 1 at 3.18 Å)", "S3": "1 Te at 2.38 Å and 3 Li (1 at 2.65, 1 at 2.67 and 1 at 2.84 Å)"}, "shortest_distances_of_other_pairs_Å": {"Li–Li": 3.57}, "lowest_mixture_of_other_formulas": [{"formula": "Li2S", "space_group": "Fm-3m", "share_of_atoms": 0.5, "formation_energy_eV_per_atom": -1.511, "structure_is_from": "the Materials Project"}, {"formula": "S", "share_of_atoms": 0.333}, {"formula": "Te", "share_of_atoms": 0.167}], "energy_above_that_mixture_meV_per_atom": -42}, "measured": ["The measured optical gap is 1.95 eV, at an unstated temperature, from the optical absorption spectrum, taken here to be of the form with space group P2_1/c (Pompe et al., Inorganic Chemistry, 2015)."], "notes_on_the_results": {"notes": ["Through its 6 S, Li1 shares edges with 7 Li and 2 Te, and corners with 6 Li (Li–S–Li 163 to 177°) and 2 Te. Through its 6 S, Li2 shares edges with 7 Li and 1 Te, and corners with 4 Li (Li–S–Li 163 to 176°) and 4 Te. Through its 3 S, Te shares edges with 3 Li, and corners with 6 Li.", "The relaxed crystal is itself among the listed phases, one from the Materials Project, and the Materials Project or the COD lists a sample in its space group.", "No moments survive from a start with parallel spins.", "The band gap is indirect, from a point near k = (0.48, 0, −0.14) to the zone-boundary point k = (0.5, 0, 0). At their nearest, the two edges' k-points lie 0.12 Å⁻¹ apart. The least direct gap lies at a point near k = (0.49, 0, −0.1). Here k is in the reciprocal axes of the conventional cell."]}, "run_times": {"relaxation_and_ground_state": ["The learned potential PET-MAD, first guess at the structure, which DFT may not use (24 atoms): 12 s on 4 vCPUs (AMD EPYC).", "r²SCAN single point, 2 runs (24 atoms): 9 s (24 k-points, spin-polarised) and 14 s (80 k-points) on 16 vCPUs (AMD EPYC).", "r²SCAN single point (24 atoms, 12 k-points): 12 s on 4 vCPUs (AMD EPYC).", "r²SCAN relaxation (24 atoms, 24 k-points, 8 steps): 13 s on 16 vCPUs (AMD EPYC).", "r²SCAN single point with band energies, 3 runs (24 atoms, 24 k-points): from 7 s (bands at 10 k-points) to 11 s (bands at 80 k-points) on 16 vCPUs (AMD EPYC), summing to 27 s.", "r²SCAN+SOC single point with band energies (24 atoms, 12 k-points, bands at 15 k-points): 17 s on 16 vCPUs (AMD EPYC).", "Together these used 23 vCPU-minutes."]}}